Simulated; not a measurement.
{"formula": "Cs2PbBr2F2", "space_group": "I4/mmm", "property": "band gap", "method": {"name": "HSE06, without phonons or spin–orbit coupling, but for the values that name the coupling", "program": "dft", "known_error": "In our tests on ten halides of Tl or Pb, HSE06 without spin–orbit coupling missed the measured gap by 0.3 eV on average, either way."}, "notes": ["The change that spin–orbit coupling makes to the gap is from HSE06 made self-consistent with it.", "In our tests on five halides of Tl or Pb, HSE06's gap with the coupling was 0.4 to 1.0 eV narrower than the measured one.", "Coordinates of k are in the reciprocal axes of the conventional cell."], "structure": {"cell": {"a": 4.929, "c": 17.57}, "sites": [["Cs", "4e", 0, 0, 0.3763], ["Pb", "2a", 0, 0, 0], ["Br", "4e", 0, 0, 0.1718], ["F", "4c", 0, 0.5, 0]], "relaxed_in": "r²SCAN+rVV10", "starting_structure": "a calculated one from the Alexandria database"}, "values": {"band_gap_eV": 4.21, "gap_type": "direct", "valence_top_at": "zone-boundary point k = (0.5, 0.5, 0)", "conduction_bottom_at": "zone-boundary point k = (0.5, 0.5, 0)", "least_direct_gap_eV": 4.21, "band_gap_with_spin_orbit_eV": 3.34, "least_direct_gap_with_spin_orbit_eV": 3.34}, "ground_state": {"method": "r²SCAN+rVV10", "program": "dft", "energy_above_hull_meV_per_atom": 40, "band_gap_eV": 3.59, "band_gap_with_spin_orbit_eV": 2.74, "magnetic_order": "none"}, "notes_on_the_results": {"notes": ["The valence bands are as high at the zone-boundary point k = (0.5, 0.5, 0.5), to within 0.01 eV."]}, "run_times": {"this_property": ["HSE06 single point with band energies, 2 runs (7 atoms, bands at 2 k-points): 10 s (25 k-points) and 12 s (32 k-points) on 16 vCPUs (Intel Xeon).", "HSE06+SOC single point with band energies (7 atoms, 25 k-points, bands at 2 k-points): 34 s on 16 vCPUs (Intel Xeon).", "Together these used 15 vCPU-minutes."]}}